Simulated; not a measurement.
{"formula": "MnSbF4", "space_group": "I4_1/amd", "property": "magnetic ground state among collinear orders", "method": {"name": "r²SCAN+U (U = 1.7 eV on Mn)", "program": "dft", "known_error": "On oxides and halides with a U in our tests, it told rightly whether a magnet has a net moment or is an antiferromagnet in 158 of 184, missed measured ordered moments by 0.3 μB on average, and gave an order to 10 of 11 that really have none. Its competing phases and elements may have used any of our builds. Put on one zero, their energies agreed within 0.13 meV per atom in nine of ten, but about one magnetic run in fifty ended in another state."}, "notes": ["The moments are spins alone, and a site's is that within a sphere whose radius is about 0.4 of its atom's shortest bond.", "The values with spin–orbit coupling rest on a further run, with no atom moved and the spins started along c. All the others leave it out.", "In our tests on five chlorides and bromides, the gap in r²SCAN with a U was up to 1.5 eV too narrow. We have tested no fluoride, whose gap may be several eV too narrow."], "caution": "Some of these results are doubtful; see the notes after them.", "structure": {"origin_choice": 2, "cell": {"a": 8.003, "c": 5.961}, "sites": [["Mn", "4a", 0, 0.75, 0.125], ["Sb", "4b", 0, 0.25, 0.375], ["F", "16h", 0, 0.0136, 0.7375]], "relaxed_in": "r²SCAN+U (U = 1.7 eV on Mn)", "starting_structure": "a calculated one from the Alexandria database"}, "values": {"magnetic_order": "antiferromagnetic", "kind_of_order_is_decided_in_this_method": true, "net_moment_μB_per_formula_unit": 0.0, "site_moments_μB": {"Mn": [4.08, -4.08], "Sb": [0.11, -0.11]}, "with_spin_orbit": {"sizes_of_spin_moments_μB": {"Mn": 4.08}}, "without_it_on_the_same_k_points": {"sizes_of_spin_moments_μB": {"Mn": 4.08}}, "list_of_orders": [{"order": "the ground state's order (spins opposed in all of the Mn–Mn pairs at 4.27 Å and none at 6.39 Å)", "energy_meV_per_magnetic_atom": -106}, {"order": "spins opposed in half of the Mn–Mn pairs at 4.27 Å and half at 6.39 Å", "energy_meV_per_magnetic_atom": -57}, {"order": "spins opposed in half of the Mn–Mn pairs at 4.27 Å and all at 6.39 Å", "energy_meV_per_magnetic_atom": -52}, {"order": "parallel spins", "energy_meV_per_magnetic_atom": 0}]}, "ground_state": {"method": "r²SCAN+U", "program": "dft", "energy_above_hull_meV_per_atom": 373}, "notes_on_the_results": {"notes": ["By their coarse meshes of k-points, the list's energies can be several meV off.", "In a separate calculation of its elastic constants at 0 K, a strain lowered the structure's energy, so it came out mechanically unstable. These values are for it undistorted.", "Spins are opposed in all of the Mn–Mn pairs at 4.27 Å and in none at 5.96 Å. The spins form alternating (110) layers, 2.8 Å apart.", "This is the lowest state found from six collinear starts. The list's distances and energies, per Mn, are from rougher runs with fewer k-points, on the structure relaxed from parallel spins. With the two compared states relaxed and with the full k-points, this state lies 109 meV per Mn below parallel spins. The list leaves out further states, from +65 up. In the list, the states at −52 and 0 are metals."]}}